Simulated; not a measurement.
{"formula": "HgCd7Te8", "space_group": "F-43m", "property": "surface energy and band edges", "of": {"face": "(3 3 1)", "terminations": ["4 Cd, with 4 Te at 0.38 Å beneath it as cut", "4 Te, with HgCd3 at 0.37 Å beneath it as cut"]}, "method": {"name": "r²SCAN+rVV10 on a slab", "program": "dft"}, "notes": ["The cut breaks 5.4 Cd–Te (2.82 Å) and 1.1 Hg–Te (2.83 Å) bonds per nm², for the two new faces together.", "The slab's two sides differ, so its energy and stress are their means, and any pair of numbers is in the order of the terminations.", "The slab is bare and stoichiometric. A learned potential (PET-OMat) chose its cut.", "The values leave out spin–orbit coupling.", "The remaining notes are on the crystal's structure and ground state.", "Without spin–orbit coupling, a narrow gap in r²SCAN+rVV10 of a compound of Sb, Te, Hg or Tl can be too wide as well as too narrow.", "With spin–orbit coupling a gap in r²SCAN+rVV10 is usually too narrow, so it needn't be nearer the real one than the gap without."], "caution": "Some of these results are doubtful; see the notes after them.", "values": {"mean_surface_energy_J_per_m2": null, "ionisation_energy_eV": null, "electron_affinity_eV": null}, "structure": {"cell": {"a": 13.037}, "sites": [["Hg", "4a", 0, 0, 0], ["Cd", "4b", 0.5, 0.5, 0.5], ["Cd", "24g", 0.0003, 0.25, 0.25], ["Te", "16e", 0.375, 0.375, 0.375], ["Te", "16e", 0.8747, 0.8747, 0.8747]], "relaxed_in": "r²SCAN+rVV10", "starting_structure": "an ordered model of a disordered alloy, made by putting other elements into a structure from the Materials Project or the Crystallography Open Database and relaxing it with the learned potential PET-OMat", "slab": {"atoms": 96, "thickness_A": 17.9, "surface_cell": {"a": 9.22, "b": 20.61, "gamma": 77.1}}}, "ground_state": {"method": "r²SCAN+rVV10", "program": "dft", "energy_above_hull_meV_per_atom": 2, "magnetic_order": "none"}, "notes_on_the_results": {"notes": ["As cut, the slab seems to have an electric field inside, from a polar cut or from charge that passes between its sides, and it wasn't relaxed. Another termination of this face needn't have one. Such a field tilts a slab's levels, and makes its energy depend on its thickness. So its figures are unreliable, and none is given as a value.", "The remaining notes are on the crystal's structure and ground state.", "The ground state's band edges weren't searched for again with spin–orbit coupling, so its gap with that may be too wide."], "on_the_method": {"known_error": "None applies, since it gives no value."}}, "run_times": {"this_property": ["The learned potential PET-OMat, first guess at the structure, which DFT may not use (16 atoms): 9 s on 4 vCPUs (AMD EPYC).", "The learned potential PET-OMat, screening and relaxations of candidate slabs, 4 runs (at most 128 atoms): from 37 s (1 face) to 3.0 min (7 faces) on 16 vCPUs, summing to 6.2 min.", "r²SCAN+rVV10 single point, 17 runs: from 26 s (32 atoms, 16 k-points, cell with vacuum) to 8.0 min (96 atoms, 18 k-points, cell with vacuum) on 16 vCPUs (AMD EPYC), summing to 41 min.", "r²SCAN+rVV10 single point, 5 runs: from 41 s (32 atoms, 4 k-points, cell with vacuum) to 80 s (16 atoms, 96 k-points) on 4 vCPUs (AMD EPYC), summing to 5.6 min.", "r²SCAN+rVV10 relaxation in a fixed cell, 6 runs (cell with vacuum): from 38 s (32 atoms, 9 k-points, 7 steps) to 4.6 min (80 atoms, 6 k-points, 7 steps) on 16 vCPUs (AMD EPYC), summing to 14 min.", "r²SCAN+rVV10 single point with band energies, 3 runs (cell with vacuum): from 68 s (48 atoms, 16 k-points, bands at 8 k-points) to 5.9 min (80 atoms, 12 k-points, bands at 12 k-points) on 16 vCPUs (AMD EPYC), summing to 12 min.", "r²SCAN+rVV10 single point with band energies, 2 runs (16 atoms, bands at 1 k-point): 14 s (3×3×3 k-mesh) and 19 s (4×4×4 k-mesh) on 4 vCPUs (AMD EPYC).", "HSE06 single point (16 atoms, 3×3×3 k-mesh): 31 s on 16 vCPUs (AMD EPYC).", "HSE06 single point, 2 runs (48 atoms, 4 k-points, cell with vacuum): 63 min to 2.3 h each on 32 vCPUs.", "HSE06 single point (32 atoms, 4 k-points, cell with vacuum): 24 min on 16 vCPUs (AMD EPYC).", "Together these used 135 vCPU-hours.", "These runs were for 6 cuts of its faces together."]}}